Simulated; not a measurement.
{"formula": "Hf2CuAs", "space_group": "P2_1/m", "property": "Bader charges", "method": {"name": "r²SCAN, with Bader's analysis of the density", "program": "our DFT code", "known_error": "In our tests on over 100 crystals, our DFT code's and VASP's mean charges of an element differed by 0.01 e in the median, and by about 0.3 e at most, in perchlorates, where our DFT code's match a calculation with all the electrons."}, "notes": ["A Bader charge is not an oxidation state: in a salt it's usually smaller, and in an alloy it also counts how the atoms share the space.", "Our own script averages the atoms' charges, and gives any maximum of the density on a bond between two like atoms of a non-metal or metalloid to those atoms.", "Electrons between the atoms, as in an electride, count as an atom's unless the density has a maximum there.", "The values leave out spin–orbit coupling."], "values": {"mean_charges_e": {"Hf": 1.44, "Cu": -1.28, "As": -1.59}, "mean_basin_volumes_Å3": {"Hf": 15.2, "Cu": 17.5, "As": 21.6}}, "structure": {"cell": {"a": 5.305, "b": 3.677, "c": 7.597, "beta": 110.33}, "sites": [["Hf", "2e", 0.2155, 0.25, 0.4239], ["Hf", "2e", 0.7282, 0.25, 0.9291], ["Cu", "2e", 0.1329, 0.25, 0.7898], ["As", "2e", 0.6331, 0.25, 0.2904]], "relaxed_in": "r²SCAN", "starting_structure": "a calculated one from the Alexandria database"}, "ground_state": {"method": "r²SCAN", "program": "our DFT code", "energy_above_hull_meV_per_atom": 9, "magnetic_order": "none"}, "run_times": {"this_property": ["Our DFT code, r²SCAN single point with Bader charges (8 atoms, 630 k-points): 23 s on 16 vCPUs (AMD EPYC)."]}}